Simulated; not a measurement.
{"step": "Al(acac)* → Al* + acac*", "abbreviations": {"acac": "acetylacetonate, C5H7O2"}, "face": "η₂-CuAl(001)", "about": "Part of a network of reactions for the thermal atomic layer deposition of CuAl on itself. The slab was cut from the crystal at rev-vdW-DF2's lattice (a = 12.064, b = 4.085, c = 6.914 Å), and is 11.3 Å thick, with its lowest 70% of atoms held and Al and Cu outermost. That cell is monoclinic, with β = 124.9°. In rev-vdW-DF2 it had the lowest surface energy of 43 endings of 6 low-index faces that aren't polar, each in its smallest cell, at chemical potentials midway between those of the film's equilibria with its two neighbouring solids. In rev-vdW-DF2's tests of this slab with Cl, CO and an adatom, a finer k-mesh than the energies' moved an energy of adsorption by up to 0.02 eV (1.6%), a wider cell (where the site was the same) by 0.01 eV (1.1%), and more held layers by 0.05 eV (3.6%), where the percentages are of those energies' mean size. The film is taken to be this form of the crystal, though it may grow in another, or be amorphous.", "method": "Plane-wave PAW DFT in our DFT code. rev-vdW-DF2 made the structures and vibrations, from starts that learned potentials proposed, and r²SCAN+rVV10, optB88-vdW and RPBE are single points on those structures. optB88-vdW is close kin to rev-vdW-DF2, so their agreement shows little, and RPBE has no dispersion, so it binds large fragments too weakly. A star marks what is adsorbed. Each fragment is alone in its cell on a clean face, where a film that grows is crowded and rough. Energies are electronic, with no zero-point energy unless they say so. The slab is Al60Cu55, with its lowest 80 atoms held, in a cell of 1.23 nm² by 30 Å, with a dipole correction. Its k-mesh is 2×2 shifted for structures and 3×3 shifted for energies, which are extrapolated from a Gaussian smearing of 0.2 eV. Each energy had a search for lower electronic states. rev-vdW-DF2's also tested for a magnet, and the other methods have spin only where it found one. Wavenumbers are with the slab held still, so by the reduced mass the stretch of a bond to one of its atoms is too low, by up to about half where that atom is much the lighter. Reactants and products are each at their lowest found, and apart, from runs that aren't among those timed here. Atoms count as bonded within 1.22 times the sum of their covalent radii plus 0.1 Å, and hollows of different stacking aren't told apart.", "search": "The learned potential PET-MAD began 32 scans, and refined the lowest, which it also tried at 24 other places. Another learned potential climbed from 32 copies of the lowest tops. DFT tried 2 of the lowest paths, and a lower one may exist. Moves between sites and conformers are taken to be faster than the step. One calculator jumped between all these structures, which is the likely cause of any warning on its trajectory's energy.", "known_errors": ["Against 15 barriers of small molecules on Ru, Rh, Ir and NiAl, derived from measurements (three are those of functionals that match molecular beams, one of them RPBE), the mean absolute error was 0.41 eV (46% of the mean size) in rev-vdW-DF2, 0.50 (55%) in r²SCAN+rVV10, 0.35 (39%) in optB88-vdW and 0.16 (18%) in RPBE. On average rev-vdW-DF2 put the 7 from the gas 0.56 eV (77%) too low, the 5 splittings on the surface 0.29 eV (31%) too low and the 3 recombinations 0.28 eV (22%) too high. In rev-vdW-DF2, 29 differences between them of over 0.2 eV (0.87 on average) were 58% off, and 86% had the right sign. So rev-vdW-DF2 missed our pass mark (0.2 eV and 25%, with differences under 50% off and 85% right in sign). RPBE met it. Trends between faces are barely tested. No measured case had a halogen, a precursor or a large ligand, or was on Mo or a silicide.", "In all 26 whole reactions that were checked against tabulated enthalpies (of metal halides, carbonyls and RuO₄), all four methods put the way from the gaseous precursor to the film too far uphill, by a mean 1.6 to 1.9 eV a molecule (47% to 57% of the mean size). Their spread doesn't show this error, and how it's shared among the steps is unknown.", "A random 162 steps were searched again on PET-MAD alone, about three times as hard and from another seed. In rev-vdW-DF2 its top was over 0.1 eV lower (about 14% of a typical barrier) in 24, and that much higher in 11. Only 10 of the lower ones were converged saddles that lead to the products, and those were at most 0.5 eV lower.", "As a test of the program alone, VASP made r²SCAN+rVV10 single points on the same structures for 1099 steps of smaller fragments without spin. Its barriers differed from our DFT code's by a mean 0.004 eV (0.6% of their mean size), and by at most 0.03."], "outcome": "The top is a saddle that was converged on DFT's forces, with a negative curvature along its mode. DFT relaxations from its two sides gave the structures before and after it. Those could stop at 0.05 eV/Å, so either may be a shelf and no true minimum. It's the highest point of a path of several stages, not all of which DFT followed. The reactants are still whole on both sides of this saddle, so it only changes how they're bound. A further search went on from there towards the products, and its top lies 0.29 eV lower in rev-vdW-DF2.", "top_above_the_reactants_eV": {"rev-vdW-DF2": 1.23, "r²SCAN+rVV10": 1.34, "optB88-vdW": 1.26, "RPBE": 0.54, "range": "0.80 eV, 73% of their mean size (0.11 eV without RPBE)"}, "reaction_energy_eV": {"rev-vdW-DF2": 0.51, "r²SCAN+rVV10": 0.54, "optB88-vdW": 0.51, "RPBE": -0.03, "range": "0.57 eV, 143% of their mean size (0.03 eV without RPBE)", "signs": "too near zero to tell"}, "rates": {"about": "By transition-state theory, at kT/h over the highest in free energy of the top and the two sides, with no tunnelling, diffusion or count of equivalent paths. Where two fragments meet, a constant is per site, and is to be multiplied by both coverages. The adsorbate's atoms vibrate harmonically on a rigid slab, with imaginary modes and those under 50 cm⁻¹ raised to that, which understates the entropy of what is loosely bound.", "°C": [200, 300, 400], "forward": {"rev-vdW-DF2_zero_point_change_to_the_top_eV": 0.0, "rev-vdW-DF2_prefactor_over_the_top_at_300_°C_per_s": "2.9e+14", "log10_rate_constant_per_s": {"rev-vdW-DF2": [1.3, 3.7, 5.3], "r²SCAN+rVV10": [0.1, 2.6, 4.4], "optB88-vdW": [1.0, 3.4, 5.1], "RPBE": [8.7, 9.7, 10.5], "range": [8.6, 7.1, 6.1], "range_without_RPBE": [1.2, 1.1, 0.9]}}, "backward": {"rev-vdW-DF2_zero_point_change_to_the_top_eV": 0.0, "rev-vdW-DF2_prefactor_over_the_top_at_300_°C_per_s": "3.3e+12", "log10_rate_constant_per_s": {"rev-vdW-DF2": [4.9, 6.3, 7.2], "r²SCAN+rVV10": [4.0, 5.5, 6.5], "optB88-vdW": [4.5, 5.9, 6.9], "RPBE": [6.5, 7.5, 8.3], "range": [2.5, 2.0, 1.8], "range_without_RPBE": [0.9, 0.8, 0.7]}}}, "in_rev-vdW-DF2": {"apart": {"Al(acac)*": "Al to 1 Al and 1 Cu; O to 1 Al (×2); C to 1 Al", "Al*": "Al to 3 Al and 2 Cu", "acac*": "O to 1 Al (×2)"}, "along_the_path": {"before": {"eV_against_the_top_on_the_structures_mesh": -0.51, "parting_Al1–O15_Å": 1.82, "bonded": "Al to 3 Al and 2 Cu; O to 1 Al"}, "top": {"eV_against_the_top_on_the_structures_mesh": 0.0, "parting_Al1–O15_Å": 1.79, "bonded": "Al to 2 Al; O to 1 Al"}, "after": {"eV_against_the_top_on_the_structures_mesh": -0.52, "parting_Al1–O15_Å": 1.96, "bonded": "Al to 3 Al and 2 Cu; O to 1 Al (×2)"}}, "at_the_top": {"bonds_to_the_slab_Å": {"Al1–Al(s)": [2.54, 2.56], "O7–Al(s)": [1.84]}, "own_bonds_Å": {"C2–C6": 1.5, "C6–O7": 1.29, "C6–C8": 1.41, "C8–C10": 1.4, "C10–C11": 1.5, "Al1–O15": 1.79, "C10–O15": 1.29}, "bader_charge_e": "not given, as its basins were doubtful", "work_function_eV": {"clean": 4.09, "with_it": 3.35}, "largest_move_of_a_slab_atom_Å": 0.29, "wavenumbers_cm-1": "66i 32 46 64 88 115 128 148 151 156 200 235 251 349 404 474 516 542 617 640 794 923 944 993 1007 1012 1021 1205 1246 1338 1348 1371 1401 1411 1418 1434 1476 1522 2881 2942 2952 2997 3046 3051 3106", "structure_Å": "Al1 0.00 0.00 1.62; C2 3.83 -3.39 3.09; H3 3.51 -4.42 2.85; H4 4.58 -3.13 2.31; H5 4.32 -3.36 4.07; C6 2.68 -2.45 2.99; O7 1.94 -2.49 1.93; C8 2.45 -1.54 4.04; H9 3.15 -1.61 4.87; C10 1.48 -0.54 4.17; C11 1.47 0.35 5.37; H12 0.48 0.33 5.85; H13 2.23 0.07 6.11; H14 1.64 1.39 5.05; O15 0.54 -0.28 3.31; Al(s) 1.80 0.41 -0.14; Al(s) -1.72 -1.28 0.27; Al(s) 1.88 -3.28 0.26"}}, "run_times": ["a search for a fragment's poses with the learned potential PET-MAD (130 atoms): 1,121 s on 16 vCPUs (Intel Xeon).", "a search for a step's saddles with the learned potential PET-MAD, 2 runs (130 atoms): 3,196 to 4,335 s each on 16 vCPUs (Intel Xeon).", "rev-vdW-DF2 search for a saddle and its ends in our DFT code, with the learned potential PET-MAD choosing the steps, 3 runs (130 atoms): 1,015 to 1,511 s each on 16 vCPUs (Intel Xeon).", "rev-vdW-DF2 relaxation of a slab in our DFT code (115 atoms): 109 s on 16 vCPUs (Intel Xeon).", "rev-vdW-DF2 single point on a slab in our DFT code, with a search for lower electronic states, 3 runs (115 to 130 atoms): 36 to 521 s each on 16 vCPUs (AMD EPYC).", "r²SCAN+rVV10 single point on a slab in our DFT code, with a search for lower electronic states, 2 runs (115 to 130 atoms): 228 to 255 s each on 16 vCPUs (AMD EPYC).", "optB88-vdW single point on a slab in our DFT code, with a search for lower electronic states, 2 runs (115 to 130 atoms): 83 to 135 s each on 16 vCPUs (AMD EPYC, Intel Xeon).", "RPBE single point on a slab in our DFT code, with a search for lower electronic states, 2 runs (115 to 130 atoms): 84 to 85 s each on 16 vCPUs (AMD EPYC).", "searches for saddles and their ends with a learned potential, and not DFT (130 atoms): 28 s on one shared H100.", "rev-vdW-DF2 force constants of an adsorbate by finite differences in our DFT code, 3 runs (130 atoms): 783 to 1,578 s each on 16 vCPUs (AMD EPYC, Intel Xeon)."]}